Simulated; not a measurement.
{"formula": "CaNi4P2", "space_group": "R-3m", "property": "magnetic ground state among collinear orders", "method": {"name": "r²SCAN", "program": "dft", "known_error": "On metals of V to Ni other than oxides and halides in our tests, it told rightly whether a magnet has a net moment or is an antiferromagnet in 82 of 96, made strong magnets' net moments 14% too large on average, and gave moments to 13 of 22 that have no magnetic order. Its competing phases and elements may have used any of our builds. Put on one zero, their energies agreed within 0.13 meV per atom in nine of ten, but about one magnetic run in fifty ended in another state."}, "notes": ["The moments are spins alone, and a site's is that within a sphere whose radius is about 0.4 of its atom's shortest bond.", "A label such as Ni1 counts that element's sites, in the structure's order.", "Moments that are too large can reverse the polarisation's sign, as they do in iron.", "In our tests r²SCAN made most magnetic metals' net moments too large, a few by over half. A weak moment can be several times too large, and even a large one may not be real."], "caution": "Some of these results are doubtful; see the notes after them.", "structure": {"cell": {"a": 3.838, "c": 22.387}, "sites": [["Ca", "3a", 0, 0, 0], ["Ni", "6c", 0, 0, 0.1417], ["Ni", "6c", 0, 0, 0.4313], ["P", "6c", 0, 0, 0.2413]], "relaxed_in": "r²SCAN", "starting_structure": "a calculated one from the Alexandria database"}, "values": {"magnetic_order": "ferromagnetic", "kind_of_order_is_decided_in_this_method": false, "net_moment_μB_per_formula_unit": 1.26, "magnetisation_T": 0.15, "site_moments_μB": {"Ni1": 0.24, "Ni2": 0.3, "P": 0.05}, "spin_polarisation_at_fermi_level_percent": -4, "list_of_orders": [{"order": "parallel spins", "energy_meV_per_magnetic_atom": 0}, {"order": "spins opposed in all of the Ni2–Ni2 pairs at 4.90 Å", "energy_meV_per_magnetic_atom": 2.5}, {"order": "no moments", "energy_meV_per_magnetic_atom": 8.5}]}, "ground_state": {"method": "r²SCAN", "program": "dft", "energy_above_hull_meV_per_atom": 72}, "notes_on_the_results": {"notes": ["By their coarse meshes of k-points, the list's energies can be several meV off.", "The polarisation is averaged over about 0.1 eV, and is negative since it favours the minority spin.", "Another structure of this formula, one from OQMD in space group P4_2/mnm, lies 55 meV per atom below the crystal.", "The magnetic order is undecided, since the lowest states are too close to rank with confidence. One of them has opposed spins and no net moment, and the values are for another. DFT often gives a metal weak moments that the real one lacks, so this one's may not be real.", "This is the lowest state found from 19 collinear starts. The list's distances and energies, per Ni, are from rougher runs with fewer k-points, on the structure relaxed from parallel spins. With the two compared states relaxed and with the full k-points, the best other state lies 0.9 meV per Ni higher."]}}